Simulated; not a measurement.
{"material": "K(110) on CaF₂(111) (fluorite structure)", "family": "metal films on oxides and halides", "design": {"metal": "K(110)", "substrate": "CaF2(111)"}, "interface": "K(110) on CaF₂(111) (fluorite structure)", "metal_structure": "bcc", "model": "A clean film on a clean face, at 0 K. It is strained to a common cell with at least six of its atoms to a layer, and never to a smaller one or a multiple of that, even where the two lattices match, so it usually meets the face at many different sites. The work of adhesion is the work to part them, or twice the metal's surface energy if that is less. The contact angle follows from it by the Young–Dupré equation.", "method": "r²SCAN+rVV10 with PAW at 450 eV, in the DFT code. The learned potential PET-MAD searched for the face's reconstruction and the film's placing, and DFT relaxed the lowest that it found, with the ceramic's lower half held and the film's outer layers rigid. There is no dipole correction. Each material's crystal and surface energy, and an insulator's band edges, were calculated once beforehand, and aren't among this design's timed runs.", "check_against_measurements": {"summary": "The work of adhesion was compared with published wetting, mostly read at second hand (Harding 1970, Ogino 1973, Li 1992, Gladkikh 2015, and others). Nearly all is of liquid drops, whose works were divided by 0.78, the median ratio of the liquids' measured tensions to the calculated surface energies. On 46 pairs, changes were 0.73 J/m² off, against 0.84 for predicting none, but changes of substrate alone were no better than predicting none, and Fe, Co and Ni on silica came out about 1 J/m² too low. So the least change is supported only for a change of metal. A single contact angle, fitted to all pairs, does better, at 0.60. Pairs that reacted in the laboratory were left out, though some are allowed here, such as Ti on MgO. The angle was not scored, and the height and the barrier are unchecked. Three pairs that were found later, on Y₂O₃ and BaTiO₃, were missed by 0.4 to 0.6 J/m², and leave those figures nearly as they are. Only 16 of the listed crystals were compared, so the rest are unchecked, as are films of Sb, Bi and compounds.", "properties": {"work of adhesion": {"bar": "missed, with an error in a change of 0.73 J/m² where at most 0.45 was allowed, and 73% of signs right where 80% were needed", "least_change_taken_as_resolved": "0.8 J/m²"}}, "failed": {"a work of adhesion's change between two substrates": "an error in a change of 0.68 J/m², against a bar of 0.45 and 0.60 for predicting no change"}}, "work_of_adhesion_J_per_m2": 0.16, "work_to_part_J_per_m2": 0.16, "work_to_part_before_sides_relax_J_per_m2": 0.19, "work_to_part_by_PET_MAD_J_per_m2": 0.47, "given_back_as_sides_relax_J_per_m2": {"film": 0.02, "ceramic": 0.01}, "contact_angle_degrees": 77, "metal_surface_energy_J_per_m2": 0.13, "ceramic_surface_energy_mean_of_both_faces_J_per_m2": 0.6, "first_layer_above_highest_ceramic_atom_angstrom": 2.74, "first_layer_to_nearest_ceramic_atom": {"K–F": {"least_angstrom": 2.81, "mean_angstrom": 2.98, "film_atoms": 6, "film_atoms_near_the_least": 5, "near_means_within_angstrom": 0.35}, "K–Ca": {"least_angstrom": 3.93, "mean_angstrom": 4.0, "film_atoms": 6, "film_atoms_near_the_least": 6, "near_means_within_angstrom": 0.35}}, "in_the_top_angstrom_of_a_cell_of_the_bare_face": "1 F and 1 Ca", "area_angstrom2": 114.3, "film_principal_strains": [0.0083, -0.0492], "angle_as_laid_between_film_shortest_in_plane_bond_and_face_shortest_repeat_degrees": 13.9, "k_mesh": [3, 2, 1], "electron_barrier_with_HSE06_edges_eV": 1.67, "ceramic_HSE06_gap_on_its_mesh_eV": 9.53, "barrier_range_over_the_middle_atoms_eV": 0.14, "barrier_definition": "The bulk's HSE06 conduction edge, lined up on the electrostatic potential at the slab's middle atoms, less the slab's r²SCAN+rVV10 Fermi level. The range is the span of those atoms' line-ups. That span is between single sites of a thin, relaxed slab, and isn't the mean's error. In 173 test designs the innermost atoms alone moved the mean by at most about 0.25 eV.", "bulk_HSE06_and_r2SCAN_edges_seconds_on_16_CPUs": 4, "structure_relaxed_by_PET_MAD": {"cell_angstrom": [[7.66, 6.633, 0.0], [-5.745, 9.95, 0.0], [0.0, 0.0, 33.1]], "elements": ["F", "F", "F", "F", "F", "F", "F", "F", "F", "Ca", "Ca", "Ca", "Ca", "Ca", "Ca", "Ca", "Ca", "Ca", "F", "F", "F", "F", "F", "F", "F", "F", "F", "F", "F", "F", "F", "F", "F", "F", "F", "F", "Ca", "Ca", "Ca", "Ca", "Ca", "Ca", "Ca", "Ca", "Ca", "F", "F", "F", "F", "F", "F", "F", "F", "F", "F", "F", "F", "F", "F", "F", "F", "F", "F", "Ca", "Ca", "Ca", "Ca", "Ca", "Ca", "Ca", "Ca", "Ca", "F", "F", "F", "F", "F", "F", "F", "F", "F", "K", "K", "K", "K", "K", "K", "K", "K", "K", "K", "K", "K", "K", "K", "K", "K", "K", "K", "K", "K", "K", "K", "K", "K"], "positions_angstrom": [[0.004, 8.845, 5.5], [1.919, 12.162, 5.5], [-3.825, 8.845, 5.5], [1.919, 5.528, 5.5], [3.834, 8.845, 5.5], [-1.91, 5.528, 5.5], [-1.91, 12.162, 5.5], [5.749, 5.528, 5.5], [0.004, 2.212, 5.5], [-1.914, 7.737, 6.313], [0.001, 11.054, 6.313], [1.916, 14.371, 6.313], [0.001, 4.42, 6.313], [1.916, 7.737, 6.313], [3.831, 11.054, 6.313], [-3.828, 11.054, 6.313], [3.831, 4.42, 6.313], [5.746, 7.737, 6.313], [-3.827, 6.633, 7.116], [-1.912, 9.95, 7.116], [0.002, 13.266, 7.116], [-1.912, 3.316, 7.116], [0.002, 6.633, 7.116], [1.917, 9.95, 7.116], [-5.742, 9.95, 7.116], [1.917, 3.316, 7.116], [3.832, 6.633, 7.116], [-1.914, 7.739, 8.659], [0.001, 11.056, 8.659], [1.916, 14.372, 8.659], [0.001, 4.422, 8.659], [1.916, 7.739, 8.659], [3.83, 11.056, 8.659], [-3.829, 11.056, 8.659], [3.83, 4.422, 8.659], [5.745, 7.739, 8.659], [-3.83, 6.633, 9.454], [-1.915, 9.95, 9.454], [0.0, 13.267, 9.454], [-1.915, 3.317, 9.454], [0.0, 6.633, 9.454], [1.915, 9.95, 9.454], [0.0, 0.0, 9.454], [1.915, 3.317, 9.454], [3.83, 6.633, 9.454], [-0.006, 8.846, 10.342], [1.9, 12.16, 10.333], [-3.839, 8.861, 10.344], [1.926, 5.529, 10.347], [3.834, 8.846, 10.348], [-1.912, 5.52, 10.331], [-1.911, 12.16, 10.362], [5.757, 5.528, 10.356], [0.008, 2.214, 10.37], [3.819, 13.262, 11.894], [-1.919, 9.942, 11.951], [0.005, 13.273, 11.959], [5.741, 9.958, 11.956], [-0.005, 6.629, 11.913], [1.908, 9.949, 11.921], [1.906, 16.599, 11.981], [1.936, 3.329, 11.968], [3.849, 6.642, 11.939], [-0.015, 8.82, 12.601], [1.904, 12.151, 12.589], [-3.834, 8.842, 12.603], [1.936, 5.552, 12.606], [3.807, 8.858, 12.609], [-1.918, 5.533, 12.588], [-1.905, 12.151, 12.634], [5.757, 5.546, 12.618], [0.009, 2.238, 12.645], [-1.997, 7.67, 13.654], [0.025, 10.997, 13.677], [1.991, 14.316, 13.682], [0.032, 4.485, 13.672], [1.884, 7.748, 13.614], [3.81, 11.134, 13.675], [-3.824, 11.065, 13.69], [3.907, 4.441, 13.687], [5.693, 7.802, 13.712], [5.135, 8.707, 16.295], [3.732, 13.197, 15.738], [3.834, 17.623, 16.418], [8.127, 12.01, 16.218], [8.297, 16.591, 16.25], [-0.835, 14.235, 16.215], [3.054, 6.694, 19.905], [2.868, 11.101, 20.004], [1.785, 15.47, 19.803], [7.306, 9.944, 20.111], [6.204, 14.436, 19.783], [6.045, 18.805, 20.129], [5.3, 8.27, 23.851], [4.662, 12.693, 23.851], [4.023, 17.115, 23.851], [9.13, 11.587, 23.851], [8.492, 16.009, 23.851], [0.194, 13.798, 23.851], [3.385, 6.612, 27.6], [2.747, 11.034, 27.6], [2.108, 15.456, 27.6], [7.215, 9.929, 27.6], [6.577, 14.351, 27.6], [5.938, 18.773, 27.6]]}, "structure_relaxed_by_DFT": {"cell_angstrom": [[7.66, 6.633, 0.0], [-5.745, 9.95, 0.0], [0.0, 0.0, 33.1]], "elements": ["F", "F", "F", "F", "F", "F", "F", "F", "F", "Ca", "Ca", "Ca", "Ca", "Ca", "Ca", "Ca", "Ca", "Ca", "F", "F", "F", "F", "F", "F", "F", "F", "F", "F", "F", "F", "F", "F", "F", "F", "F", "F", "Ca", "Ca", "Ca", "Ca", "Ca", "Ca", "Ca", "Ca", "Ca", "F", "F", "F", "F", "F", "F", "F", "F", "F", "F", "F", "F", "F", "F", "F", "F", "F", "F", "Ca", "Ca", "Ca", "Ca", "Ca", "Ca", "Ca", "Ca", "Ca", "F", "F", "F", "F", "F", "F", "F", "F", "F", "K", "K", "K", "K", "K", "K", "K", "K", "K", "K", "K", "K", "K", "K", "K", "K", "K", "K", "K", "K", "K", "K", "K", "K"], "positions_angstrom": [[0.004, 8.845, 5.5], [1.919, 12.162, 5.5], [-3.825, 8.845, 5.5], [1.919, 5.528, 5.5], [3.834, 8.845, 5.5], [-1.91, 5.528, 5.5], [-1.91, 12.162, 5.5], [5.749, 5.528, 5.5], [0.004, 2.212, 5.5], [-1.914, 7.737, 6.313], [0.001, 11.054, 6.313], [1.916, 14.371, 6.313], [0.001, 4.42, 6.313], [1.916, 7.737, 6.313], [3.831, 11.054, 6.313], [-3.828, 11.054, 6.313], [3.831, 4.42, 6.313], [5.746, 7.737, 6.313], [-3.827, 6.633, 7.116], [-1.912, 9.95, 7.116], [0.002, 13.266, 7.116], [-1.912, 3.316, 7.116], [0.002, 6.633, 7.116], [1.917, 9.95, 7.116], [-5.742, 9.95, 7.116], [1.917, 3.316, 7.116], [3.832, 6.633, 7.116], [-1.914, 7.739, 8.659], [0.001, 11.056, 8.659], [1.916, 14.372, 8.659], [0.001, 4.422, 8.659], [1.916, 7.739, 8.659], [3.83, 11.056, 8.659], [-3.829, 11.056, 8.659], [3.83, 4.422, 8.659], [5.745, 7.739, 8.659], [-3.83, 6.633, 9.454], [-1.915, 9.95, 9.454], [0.0, 13.267, 9.454], [-1.915, 3.317, 9.454], [0.0, 6.633, 9.454], [1.915, 9.95, 9.454], [0.0, 0.0, 9.454], [1.915, 3.317, 9.454], [3.83, 6.633, 9.454], [-0.007, 8.841, 10.239], [1.902, 12.162, 10.234], [-3.836, 8.855, 10.245], [1.927, 5.525, 10.252], [3.834, 8.848, 10.248], [-1.913, 5.521, 10.235], [-1.914, 12.162, 10.264], [5.76, 5.523, 10.259], [0.007, 2.218, 10.27], [3.82, 13.259, 11.756], [-1.922, 9.957, 11.804], [-0.006, 13.262, 11.823], [5.759, 9.956, 11.814], [0.003, 6.612, 11.781], [1.909, 9.958, 11.773], [1.912, 16.612, 11.827], [1.937, 3.32, 11.832], [3.865, 6.632, 11.794], [-0.01, 8.814, 12.556], [1.9, 12.15, 12.563], [-3.829, 8.836, 12.569], [1.958, 5.541, 12.587], [3.81, 8.866, 12.575], [-1.918, 5.527, 12.564], [-1.903, 12.147, 12.626], [5.78, 5.548, 12.603], [0.005, 2.24, 12.636], [-1.968, 7.697, 13.345], [0.022, 10.981, 13.43], [1.973, 14.333, 13.388], [0.036, 4.488, 13.454], [1.904, 7.751, 13.313], [3.817, 11.105, 13.379], [-3.835, 11.047, 13.465], [3.902, 4.437, 13.468], [5.698, 7.785, 13.46], [5.047, 8.469, 16.292], [3.646, 13.151, 15.984], [3.69, 17.516, 16.271], [7.975, 11.915, 16.187], [8.121, 16.623, 16.279], [-1.044, 14.224, 16.209], [3.057, 6.68, 19.974], [2.786, 11.084, 19.995], [1.798, 15.483, 19.903], [7.214, 9.923, 20.093], [6.274, 14.418, 19.899], [5.914, 18.801, 20.114], [5.284, 8.262, 23.805], [4.646, 12.684, 23.805], [4.008, 17.106, 23.805], [9.114, 11.579, 23.805], [8.476, 16.001, 23.805], [0.178, 13.79, 23.805], [3.369, 6.604, 27.554], [2.731, 11.026, 27.554], [2.093, 15.448, 27.554], [7.199, 9.92, 27.554], [6.561, 14.343, 27.554], [5.922, 18.765, 27.554]]}, "run_times": ["search of a film's placings with PET-MAD (105 atoms): 61 s on 16 vCPUs (AMD EPYC).", "r²SCAN+rVV10 relaxation of a slab, 5 runs (24 to 105 atoms): 28 to 262 s each on 16 vCPUs (AMD EPYC, Intel Xeon).", "r²SCAN+rVV10 levels of a slab (105 atoms): 63 s on 16 vCPUs (AMD EPYC)."]}